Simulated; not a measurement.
{"formula": "Yb2O2(SO4)", "space_group": "C2/c", "property": "relaxed structure and formation energy", "method": {"name": "r²SCAN", "program": "our DFT code", "known_error": "On oxides and halides in our tests, it missed measured formation enthalpies by 0.07 eV per atom and volumes by 1% on average. Its competing phases and elements may have used any of our builds. Put on one zero, their energies agreed within 0.13 meV per atom in nine of ten, but about one magnetic run in fifty ended in another state."}, "notes": ["A learned potential took the relaxation's first steps, and DFT finished it. No distortion of lower symmetry was looked for, except any that an order of spins or orbitals brings, so the crystal may be unstable against one.", "The values with spin–orbit coupling rest on a further run, with no atom moved and the spins started along c. All the others leave it out. In our tests on six compounds, our DFT code and VASP differed by 0.01 eV per atom on average in the coupling's effect on the formation energy.", "The hull is built from a list of measured and predicted phases of these elements, in the same method. Most of those were relaxed by a learned potential and then loosely by DFT, which in a few left the potential's cell as it was.", "A label such as O1 counts that element's sites, in the structure's order.", "The formation energy is relative to fcc Yb, orthorhombic S₈ and O₂ molecules.", "r²SCAN binds trivalent Yb too weakly, by about 0.6 eV for each Yb atom beyond its usual error, and divalent YbCl₂ by 0.4, in our tests against measurement. It also puts Yb's filled 4f levels too high, which narrows the gap of a compound of divalent Yb or closes it.", "Beside the open 4f shell of trivalent Ce, Eu or Yb, the gap in r²SCAN usually opens at the 4f levels, and was 4 to 8 times too narrow in our tests on five oxides.", "r²SCAN can choose the wrong magnetic order, or give one to a crystal that really has none."], "caution": "Some of these results are doubtful; see the notes after them.", "values": {"formation_energy_eV_per_atom": -2.669, "energy_above_hull_meV_per_atom": 0, "cohesive_energy_eV_per_atom": 5.34, "band_gap_eV": 0.43, "gap_is_direct": true, "least_direct_gap_eV": 0.43, "density_g_per_cm3": 7.72, "volume_Å3_per_atom": 11.33, "magnetic_order": "ferromagnetic", "kind_of_order_is_decided_in_this_method": false, "net_moment_μB_per_formula_unit": 2.0, "formation_energy_with_spin_orbit_eV_per_atom": -2.695, "band_gap_with_spin_orbit_eV": 0.39, "dimensions_of_bonding": 3, "is_polar": false, "nearest_neighbours_Å": {"S–O": 1.47, "Yb–O": 2.21}, "neighbours": {"Yb": "8 O at 2.21 to 2.68 Å [1 more O at 2.98 Å]", "S": "4 O (2 at 1.47 and 2 at 1.49 Å)", "O1": "1 S at 1.49 Å and 2 Yb at 2.48 and 2.49 Å", "O2": "1 S at 1.47 Å and 2 Yb at 2.56 and 2.68 Å", "O3": "4 Yb at 2.21 to 2.29 Å"}, "shortest_distances_of_other_pairs_Å": {"Yb–Yb": 3.41}, "lowest_mixture_of_other_formulas": [{"formula": "Yb2(SO4)3", "space_group": "R-3c", "share_of_atoms": 0.63, "formation_energy_eV_per_atom": -2.171, "structure_is_by_analogy": true}, {"formula": "Yb2O3", "space_group": "Ia-3", "share_of_atoms": 0.37, "formation_energy_eV_per_atom": -3.469, "structure_is_from": "the Materials Project"}], "energy_above_that_mixture_meV_per_atom": -17}, "structure": {"cell": {"a": 13.239, "b": 4.105, "c": 7.899, "beta": 108.11}, "sites": [["Yb", "8f", 0.1715, 0.0118, 0.084], ["S", "4e", 0, 0.4475, 0.25], ["O", "8f", 0, 0.2325, 0.0986], ["O", "8f", 0.0958, 0.3497, 0.7997], ["O", "8f", 0.2447, 0.4774, 0.6228]], "relaxed_in": "r²SCAN", "before_relaxation": {"source": "a guess, made by putting other elements into another crystal's structure, and relaxing or resizing it with learned potentials", "space_group": "C2/c", "cell": {"a": 13.175, "b": 4.126, "c": 7.9, "beta": 108.06}, "sites": [["Yb", "8f", 0.1715, 0.0109, 0.0842], ["S", "4e", 0, 0.4459, 0.25], ["O", "8f", 0.0004, 0.2313, 0.0992], ["O", "8f", 0.0958, 0.3532, 0.8003], ["O", "8f", 0.2445, 0.4773, 0.6229]]}}, "notes_on_the_results": {"notes": ["Through its 8 O, Yb shares edges with 7 Yb, and corners with 2 Yb and 4 S. Through its 4 O, S shares corners with 8 Yb.", "Learned potentials relaxed some other structures of this formula and put them higher, and DFT didn't calculate them, so one may still be lower. The nearest is in space group I-42m, and is estimated to lie about 45 meV per atom higher.", "The relaxed crystal is itself among the listed phases, one built by analogy with a form of Eu₂SO₆.", "The magnetic order is undecided, since the lowest states are too close to rank with confidence.", "The band gap is direct, at Γ. Both edges of the gap belong to the minority spin. The conduction bands are as low at the zone-boundary point k = (1, 0, 0), to within 0.01 eV. Here k is in the reciprocal axes of the conventional cell.", "Spin–orbit coupling changes the gap by at most a third, and on average narrows the direct gaps by under a third of the least one, so the bands are taken not to be inverted by it."]}, "run_times": {"relaxation_and_ground_state": ["The learned potential PET-MAD, first guess at the structure, which DFT may not use (18 atoms): 12 s on 4 vCPUs (Intel Xeon).", "Our DFT code, r²SCAN single point, 2 runs (18 atoms): 9 s (108 k-points, light settings) and 50 s (60 k-points, spin-polarised) on 4 vCPUs.", "Our DFT code, r²SCAN single point, 17 runs (spin-polarised): from 8 s (18 atoms, 120 k-points, light settings) to 1.9 min (36 atoms, 120 k-points) on 16 vCPUs, summing to 8.8 min.", "Our DFT code, r²SCAN relaxation (18 atoms, 108 k-points, spin-polarised, 8 steps): 23 s on 16 vCPUs (Intel Xeon).", "Our DFT code, r²SCAN single point with band energies, 3 runs (18 atoms, spin-polarised): from 8 s (72 k-points, bands at 15 k-points) to 59 s (240 k-points, bands at 197 k-points) on 16 vCPUs, summing to 87 s.", "Our DFT code, r²SCAN+SOC single point with band energies, 2 runs (18 atoms, 72 k-points): 65 s (with a search for the band edges over many further k-points) and 82 s (bands at 15 k-points) on 16 vCPUs (Intel Xeon).", "Together these used 3.6 vCPU-hours."]}}